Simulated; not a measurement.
{"formula": "Ta2NbIr", "space_group": "P4_2/mmc", "property": "relaxed structure and formation energy", "method": {"name": "r²SCAN", "program": "our DFT code", "known_error": "On alloys and other crystals with few anions or none in our tests, it missed measured formation enthalpies by 0.05 eV per atom and volumes by 1.5% on average. Its competing phases and elements may have used any of our builds. Put on one zero, their energies agreed within 0.13 meV per atom in nine of ten, but about one magnetic run in fifty ended in another state."}, "notes": ["A learned potential took the relaxation's first steps, and DFT finished it. No distortion of lower symmetry was looked for, except any that an order of spins or orbitals brings, so the crystal may be unstable against one.", "The values with spin–orbit coupling rest on a further run, with no atom moved. All the others leave it out. In our tests on six compounds, our DFT code and VASP differed by 0.01 eV per atom on average in the coupling's effect on the formation energy.", "The hull is built from a list of measured and predicted phases of these elements, in the same method. Most of those were relaxed by a learned potential and then loosely by DFT, which in a few left the potential's cell as it was.", "In our tests the cohesive energies of 22 transition metals missed by 0.4 eV per atom on average, and a compound carries its elements' errors in proportion.", "The states at the Fermi level are averaged over about 0.1 eV.", "The formation energy is relative to bcc Ta, bcc Nb and fcc Ir."], "values": {"formation_energy_eV_per_atom": -0.526, "energy_above_hull_meV_per_atom": 0, "cohesive_energy_eV_per_atom": 7.89, "band_gap_eV": 0.0, "states_at_fermi_level_per_eV_per_atom": 0.38, "unenhanced_sommerfeld_coefficient_mJ_per_K2_per_mol_of_atoms": 0.89, "density_g_per_cm3": 15.79, "volume_Å3_per_atom": 17.01, "magnetic_order": "none", "formation_energy_with_spin_orbit_eV_per_atom": -0.547, "band_gap_with_spin_orbit_eV": 0.0, "states_at_fermi_level_with_spin_orbit_per_eV_per_atom": 0.38, "dimensions_of_bonding": 3, "is_polar": false, "nearest_neighbours_Å": {"Nb–Nb": 2.55, "Ta–Ta": 2.57, "Ta–Ir": 2.86}, "neighbours": {"Ta": "6 Ta (1 at 2.57, 1 at 2.59 and 4 at 3.14 Å), 4 Ir (2 at 2.86 and 2 at 2.88 Å) and 4 Nb at 3.16 Å", "Nb": "2 Nb at 2.55 Å (180° apart), 4 Ir at 2.88 Å and 8 Ta at 3.16 Å", "Ir": "8 Ta (4 at 2.86 and 4 at 2.88 Å) and 4 Nb at 2.88 Å [icosahedron]"}, "lowest_mixture_of_other_formulas": [{"formula": "Ta5NbIr2", "space_group": "P-4m2", "share_of_atoms": 0.667, "formation_energy_eV_per_atom": -0.534, "structure_is_from": "OQMD"}, {"formula": "TaNb2Ir", "space_group": "Ama2", "share_of_atoms": 0.333, "formation_energy_eV_per_atom": -0.507, "structure_is_from": "OQMD"}], "energy_above_that_mixture_meV_per_atom": -1}, "structure": {"cell": {"a": 5.16, "c": 5.11}, "sites": [["Ta", "4j", 0.2494, 0, 0], ["Nb", "2f", 0.5, 0.5, 0.25], ["Ir", "2c", 0, 0.5, 0]], "relaxed_in": "r²SCAN", "before_relaxation": {"source": "a calculated one from the Open Quantum Materials Database", "space_group": "P4_2/mmc", "cell": {"a": 5.183, "c": 5.142}, "sites": [["Ta", "4j", 0.2493, 0, 0], ["Nb", "2f", 0.5, 0.5, 0.25], ["Ir", "2c", 0, 0.5, 0]]}}, "notes_on_the_results": {"notes": ["Another structure of this formula, one from OQMD in space group Ama2, lies 1 meV per atom above the crystal, which counts as a tie, and has nearly the same volume.", "No lower state came from starting with parallel or opposed spins."]}, "run_times": {"relaxation_and_ground_state": ["The learned potential PET-MAD, first guess at the structure, which DFT may not use (8 atoms): 9 s on 4 vCPUs (AMD EPYC).", "Our DFT code, r²SCAN single point, 10 runs: from 7 s (8 atoms, 250 k-points, light settings) to 28 s (16 atoms, 128 k-points, spin-polarised, light settings) on 4 vCPUs (AMD EPYC), summing to 2.3 min.", "Our DFT code, r²SCAN single point, 2 runs (16 atoms, spin-polarised, light settings): 12 s (5×5×5 k-mesh) and 17 s (128 k-points) on 16 vCPUs (AMD EPYC).", "Our DFT code, r²SCAN relaxation (8 atoms, 250 k-points, 5 steps): 14 s on 4 vCPUs (AMD EPYC).", "Our DFT code, r²SCAN single point with band energies (8 atoms, 320 k-points, bands at 168 k-points): 16 s on 4 vCPUs (AMD EPYC).", "Our DFT code, r²SCAN single point with density of states (8 atoms, 128 k-points, 1,024-point k-mesh for the density of states): 14 s on 4 vCPUs (AMD EPYC).", "Our DFT code, r²SCAN+SOC single point with density of states (8 atoms, 128 k-points, 1,024-point k-mesh for the density of states): 15 s on 16 vCPUs (AMD EPYC).", "Together these used 24 vCPU-minutes."]}}